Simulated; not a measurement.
{"formula": "Sc6Ag5Ga", "space_group": "Cmmm", "property": "optical response and colour of a metal", "method": {"name": "r²SCAN", "program": "dft", "known_error": "In our tests on 21 metals, its reflectance near 633 nm missed the measured one by 4 percentage points in the median, but by 19 to 28 in copper, TiN and AuAl₂, and in an earlier test by 38 in VN."}, "notes": ["The spectrum is that of independent particles, without local fields or spin–orbit coupling. The free electrons' damping isn't calculated, but taken as 0.1 eV. The transitions between bands are smeared by 0.1 eV, and their lifetimes, which would smooth peaks and dips, are left out.", "A reflectance is a flat surface's at normal incidence, and the colour is that of its mirror reflection in daylight. They and ε are means over polarisations. The film is free-standing and has that mean ε, and the sunlight is AM1.5G. The sphere is far smaller than the wavelength, and a value for a range is a mean over photon energy.", "r²SCAN puts the filled d bands of Ag too high, so any transitions from them begin too low, in a true metal by some tenths of an eV.", "The lowest plasmon is taken as the first energy at which ε₁ rises through zero with an ε₂ under 2, or under 5 if that zero is sharp. The strongest peak of energy loss can lie far higher. Over 8 eV ε₁ often grazes zero, so the plasmon can be many eV wide, and another zero could have counted. Its energy hasn't been tested against measurement."], "values": {"unscreened_plasma_energy_of_free_electrons_eV": 3.67, "least_unscreened_plasma_energy_over_polarisations_eV": 3.54, "polarisation_of_plasmon_and_onset": "none, as they are those of the mean ε", "lowest_plasmon_eV": 11.43, "interband_onset_eV": null, "reflectance_percent": {"450 nm": 40, "550 nm": 37, "633 nm": 43, "650 nm": 45}, "permittivity_at_633_nm": {"ε1": -1.3, "ε2": 8.5}, "interband_ε2": {"0.5 eV": 68, "0.75 eV": 24, "1 eV": 12, "1.25 eV": 12, "1.5 eV": 11, "2 eV": 8.3, "3 eV": 8.5, "5 eV": 8.3}, "plasmonic_quality_−ε1/ε2_at_633_nm": 0.15, "colour_CIELAB": {"L*": 68, "a*": 5, "b*": -2, "C*": 5}, "sunlight_absorbed_by_an_opaque_piece_percent": 45, "daylight_through_a_10_nm_film_percent": 45, "width_of_hyperbolic_range_eV": 0.0, "absorption_of_a_small_sphere_in_water_um2_per_um3": {"400 to 700 nm": 24, "700 to 1350 nm": 10}, "mean_interband_ε2_from_800_to_2500_nm": 21}, "structure": {"cell": {"a": 4.812, "b": 14.45, "c": 6.818}, "sites": [["Sc", "4k", 0, 0, 0.2531], ["Sc", "8n", 0, 0.3348, 0.2509], ["Ag", "2b", 0.5, 0, 0], ["Ag", "4i", 0, 0.1674, 0], ["Ag", "4j", 0, 0.1678, 0.5], ["Ga", "2c", 0.5, 0, 0.5]], "relaxed_in": "r²SCAN", "starting_structure": "a calculated one from the Alexandria database"}, "ground_state": {"method": "r²SCAN", "program": "dft", "energy_above_hull_meV_per_atom": 5, "magnetic_order": "none"}, "notes_on_the_results": {"notes": ["The free electrons' plasma energy is 3.67 eV (3.8 along a, 3.5 along b and 3.6 along c). The mean ε₁ first rises through zero at 2.09 eV, but with an ε₂ of 8.4 that is too damped to count as a plasmon. The lowest zero that is sharp, or has little loss, is the plasmon at 11.43 eV.", "Up to 8 eV, the mean ε₂ of the transitions between bands has a local peak of 9.0 at 6.3 eV. It is already over 1 at 0.3 eV, the lowest energy that is looked at, so no onset is given. A clear window, in which it stays under 1 just above the plasmon, is looked for only where the plasmon lies under 5 eV.", "Between 0.5 and 5 eV, a small sphere of it in water absorbs with its most prominent peak at 3.88 eV, where its cross-section for each volume is 42 μm² per μm³ and ε is 0.76 + 6.1i for the polarisation that absorbs most. The sphere's plasmon needs ε₁ near −3.5 and a small ε₂.", "From 5.49 eV to 6.05 eV, ε₁ is negative for one polarisation and positive for another, and that is the widest of several such stretches. But to count as hyperbolic it has to be larger in size than ε₂ in both, and no such range is 0.05 eV wide. Within that stretch it comes nearest at 5.91 eV, where ε is 0.60 + 7.2i along a, 0.14 + 6.6i along b and −0.55 + 7.2i along c."]}, "run_times": {"this_property": ["r²SCAN single point with independent-particle optics (12 atoms, 270 k-points, 135-point k-mesh for the optics, 188 bands, k·p interpolation between the k-points): 1.7 min on 4 vCPUs (AMD EPYC)."]}}